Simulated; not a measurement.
{"formula": "Sc3SnTe2", "space_group": "C2/m", "property": "plasma frequency and Fermi velocity", "method": {"name": "r²SCAN+rVV10", "program": "The DFT code and BoltzTraP2 26.3.1", "known_error": "In our tests on 28 metals, its plasma frequencies missed the measured ones by 13% in the median and were mostly too high, most of all in the magnets Fe and FeSn, at 1.7 and 2.6 times the measured."}, "notes": ["BoltzTraP2 interpolated the bands from 1550 irreducible k-points. The sums over the Fermi surface are at 300 K, without spin–orbit coupling. The plasma frequency is Drude's, unscreened. All electrons are taken to have one mean free path λ, which isn't calculated. Correlations that make electrons heavier are left out."], "structure": {"cell": {"a": 7.186, "b": 12.451, "c": 7.206, "beta": 109.43}, "sites": [["Sc", "4i", 0.2636, 0, 0.7626], ["Sc", "8j", 0.2487, 0.3289, 0.7604], ["Sn", "4g", 0, 0.3326, 0], ["Te", "2a", 0, 0, 0], ["Te", "2d", 0, 0.5, 0.5], ["Te", "4h", 0, 0.1639, 0.5]], "relaxed_in": "r²SCAN+rVV10", "starting_structure": "a calculated one from the Alexandria database"}, "values": {"plasma_frequency_eV": 3.49, "rms_fermi_velocity_1e5_m_per_s": 5.63, "resistivity_times_mean_free_path_1e-16_ohm_m2": 23.1, "lowest_plasma_frequency_eV": 3.35, "highest_plasma_frequency_eV": 3.56, "resistivity_times_mean_free_path_along_best_axis_1e-16_ohm_m2": 22.1, "resistivity_times_mean_free_path_along_worst_axis_1e-16_ohm_m2": 25.2}, "ground_state": {"method": "r²SCAN+rVV10", "program": "dft", "energy_above_hull_meV_per_atom": 27, "magnetic_order": "none"}, "notes_on_the_results": {"notes": ["The plasma frequency is 3.56 eV at 16° from a, 3.55 along b and 3.35 at 16° from the normal to the ab plane, with a root mean square of 3.49. On their own k-mesh, these sums have 0.37 states per eV and atom at the Fermi level.", "The resistivity times λ is 22.1 × 10⁻¹⁶ Ω m² at 18° from a, 22.3 along b and 25.2 at 18° from the normal to the ab plane, with a harmonic mean of 23.1."]}, "run_times": {"this_property": ["r²SCAN+rVV10 single point with band energies, 7 runs (12 atoms, 180 k-points): from 18 s (bands at 88 k-points) to 84 s (bands at 1,550 k-points) on 16 vCPUs (AMD EPYC), summing to 4.0 min.", "BoltzTraP2, band interpolation and Boltzmann transport, 4 runs (12 atoms, 8 bands): from 3 s (88 irreducible k-points) to 9 s (1,550 irreducible k-points) on 4 vCPUs, summing to 19 s.", "Together these used 66 vCPU-minutes."]}}